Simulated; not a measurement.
{"material": "amorphous Sr₀.₉Tb₀.₁O₁.₀₅ on GaN", "family": "amorphous insulators on GaN and silicon carbide", "design": {"channel": "GaN", "host": "Sr", "guest": "Tb", "share": 0.1, "nitrogen": 0}, "what": "band alignment of amorphous Sr₀.₉Tb₀.₁O₁.₀₅ on GaN(0001)", "method": "The line-up is the mean of 8 stacks in r²SCAN, and the insulator's edges are the median of 4 vibrating cells in dielectric-dependent PBE0. All were quenched with the learned potential PET-MAD. The channel's edges are HSE06's, with spin–orbit coupling. The code is our DFT code, but for the channel's lattice and spin–orbit shift and the permittivity, which are VASP's. The interfaces are abrupt, with no interlayer. A stack has a gap if r²SCAN gives it over 0.3 eV at its one k-point. The others are averaged in, and the barriers are unsound if they are the majority. VASP is version 6.6.1, in our patched build r9 for the channel, and our patched build r10 for the permittivity. Stacks and cells of the glass are tested by their structures, with limits of our own, and those that fail are left out of the means. A stack fails if no chain of bonds leads through its insulator, if it holds a molecule of N₂, or if it partly crystallised. A cell of the glass fails for either of the last two reasons, and also counts as partly crystallised if neighbouring cations' bond-order vectors q₆ overlap by over 0.5 on average. One with a bond between two anions is also run in r²SCAN on 2×2×2 k-points, and fails unless it has a gap of at least 0.5 eV there. Any that fail several tests are counted under only one. The method's own check against measurements was made without these tests. In 1 of the 4 cells of the glass that count, the relaxation stopped with a force of over 0.1 eV/Å left. The largest is 0.10 eV/Å. PET-MAD gives forces in two ways, as the gradient of its energy and by a quicker direct prediction, which needn't agree with it. The glass alone was quenched with the gradient. The stacks, and the glasses in the method's own check against measurements, were quenched with the direct forces. On average, the middles of the stacks' films are 83% as dense as the glass. The optical permittivity is from r²SCAN in VASP.", "check_against_measurements": {"summary": "Barriers for holes were compared with 18 photoemission values from three groups, mostly of simple oxides on GaN. A change of insulator within one group's values was 0.63 eV off, against 1.03 eV for predicting no change, but among the metal oxides alone it was hardly better than predicting no change. Barriers for electrons failed the same check (1.6 eV off, no better than no change), and oxynitrides, the interface's own dipole and the other properties are unchecked.", "properties": {"barrier for holes": {"bar": "missed, with an error in a change of 0.63 eV, where 0.5 was allowed and predicting no change gives 1.03", "least_change_taken_as_resolved": "0.65 eV"}}, "failed": {"barrier for electrons": "an error in a change of 1.63 eV, against a bar of 0.50 and 1.60 for predicting no change"}}, "known_limit": "Against 12 measured cases on GaN and SiC, ten of this method's conduction edges were within about 0.8 eV, as often high as low. MgO's was about 3 eV too low, and that of an oxide of Al and Ti 1.5 eV too high. So a change in the barrier for electrons between insulators was no better than predicting none. Where our DFT code holds a lanthanide's 4f shell in the core, it uses pslibrary's PAW files with an added f projector. That projector was set by agreement with VASP, so a repeat in VASP isn't wholly independent.", "caveats": ["The learned potential treated Tb as Y. DFT has Tb with its 4f shell in the core, so the edges leave out any 4f levels.", "By our own rule, a cell is partly crystallised if its cations' strongest Bragg peak is over half a perfect crystal's. Glassy ones have 0.15 to 0.4 of it, and some lie between.", "The hybrid's gaps of these glasses can miss those of real films by about 2 eV either way. Silica's is 9.9 eV against a measured 8.9 (Afanas'ev and Stesmans, 2000), and MgO's barriers on GaN are 2.3 eV for holes and 0.1 for electrons, against a measured 1.2 and 2.8 (Supardan and colleagues, 2019)."], "percent_of_stacks_with_a_gap": 87.5, "channel_gap_ev": 3.154, "values": {"electron_barrier_ev": 1.541, "hole_barrier_ev": -0.171, "insulator_gap_ev": 4.524, "density_g_cm3": 4.718, "optical_permittivity": 3.42}, "standard_errors_of_sampling": {"electron_barrier_ev": 0.179, "hole_barrier_ev": 0.18, "insulator_gap_ev": 0.064, "density_g_cm3": 0.019, "optical_permittivity": 0.012}, "tests_of_the_structures": {"stacks": {"calculated": 10, "passed": 8, "partly_crystallised": 2}, "cells_of_the_glass": {"calculated": 6, "passed": 4, "partly_crystallised": 2}}, "definitions": "The barrier for holes is the channel's valence edge less the insulator's, and that for electrons is the insulator's conduction edge less the channel's. By our own rule, the glass's valence edge passes over one filled level for every 20 anions, which in oxides usually puts it 0.2 to 0.7 eV under the highest, and with nitrogen can put it further. Its conduction edge passes over up to as many empty levels that are spread over fewer than ten atoms.", "run_times": ["r²SCAN and HSE06 on the channel's crystal in our DFT code (4 atoms): 11 s on 16 vCPUs (Intel Xeon).", "melt and quench of the insulator on the channel with PET-MAD, 10 runs (292 atoms): 576 to 1,419 s each on 16 vCPUs (AMD EPYC, Intel Xeon).", "r²SCAN relaxation of the stack in our DFT code, 10 runs (382 atoms): 804 to 1,933 s each on 16 vCPUs (AMD EPYC, Intel Xeon).", "melt, quench and vibrations of the glass with PET-MAD, on its energy's gradient, 6 runs (92 atoms): 2,009 to 2,906 s each on 4 vCPUs (AMD EPYC).", "r²SCAN relaxation of the glass in our DFT code, 6 runs (92 atoms): 188 to 601 s each on 16 vCPUs (AMD EPYC, Intel Xeon).", "levels of the glass in our DFT code, once with HSE06 and twice with dielectric-dependent PBE0, 6 runs (92 atoms): 206 to 423 s each on 16 vCPUs (AMD EPYC, Intel Xeon)."]}